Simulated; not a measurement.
{"series": "One C atom in each repeat of the asymmetric 61.9° boundary (1 -5 5)/(-7 -1 1) (Σ17) of CoSi2 (fluorite)", "what_changes": "its site, of which the three lowest are chosen and the rest sampled", "about": "These values are gathered from the members' own records, and the series may have further members that aren't given here. A pair of members is compared in the methods that have both. The methods disagree on it if two put it in opposite orders, each by more than any stated margin, and it's otherwise too close to tell if one is within that margin. Signs are counted likewise. A percentage is null where the mean size is within the margin. Agreement between methods doesn't show that they're right.", "quantities": [{"quantity": "the added specific resistance at 300 K, in fΩ m²", "methods_and_checks": ["Plane-wave DFT, of one flat boundary in a small repeat, which r²SCAN relaxed from learned potentials' proposals. Clean, it has about 3.0 fΩ m² in r²SCAN. A resistance is from the Landauer transmission, and leaves out the perfect crystals' ballistic one. We found no usable measurement of what a known amount of an impurity adds to a boundary's resistance. On elemental metals' clean boundaries this method missed its lab check, as in earlier studies, since real polycrystals resisted up to several times as much. These energies haven't been compared with measurements."], "members": [{"member": "number 1 of a learned potential's 107 sites", "note": "Atoms in the middle between the two boundaries lie up to 0.2 Å from the crystal's sites, so the junction is strained where it meets the perfect crystals, and a longer cell may give other values. In r²SCAN, PBEsol and LAK: a crystal's potential in the slab strays from its bulk's by over 0.15 eV somewhere, so the slab may be too short.", "r²SCAN": -0.62, "PBEsol": -0.58, "LAK": -0.65}, {"member": "number 2 of a learned potential's 107 sites", "note": "Atoms in the middle between the two boundaries lie up to 0.2 Å from the crystal's sites, so the junction is strained where it meets the perfect crystals, and a longer cell may give other values. In r²SCAN, PBEsol and LAK: a crystal's potential in the slab strays from its bulk's by over 0.15 eV somewhere, so the slab may be too short.", "r²SCAN": -0.26, "PBEsol": -0.26, "LAK": -0.27}, {"member": "number 3 of a learned potential's 107 sites", "note": "Atoms in the middle between the two boundaries lie up to 0.2 Å from the crystal's sites, so the junction is strained where it meets the perfect crystals, and a longer cell may give other values. In r²SCAN, PBEsol and LAK: a crystal's potential in the slab strays from its bulk's by over 0.15 eV somewhere, so the slab may be too short.", "r²SCAN": 0.13, "PBEsol": 0.08, "LAK": 0.19}, {"member": "number 14 of a learned potential's 107 sites", "note": "In r²SCAN, PBEsol and LAK: a crystal's potential in the slab strays from its bulk's by over 0.15 eV somewhere, so the slab may be too short.", "r²SCAN": -0.21, "PBEsol": -0.22, "LAK": -0.2}, {"member": "number 35 of a learned potential's 107 sites", "note": "The guest moved by 0.8 Å from the potential's site, and may now be at another of this series. Atoms in the middle between the two boundaries lie up to 0.2 Å from the crystal's sites, so the junction is strained where it meets the perfect crystals, and a longer cell may give other values. The disturbed atoms spread over 10 Å, which leaves on average only 5 Å of undisturbed crystal between one boundary and the next, so thicker grains may give other values. In r²SCAN, PBEsol and LAK: a crystal's potential in the slab strays from its bulk's by over 0.15 eV somewhere, so the slab may be too short.", "r²SCAN": 0.31, "PBEsol": 0.21, "LAK": 0.42}, {"member": "number 56 of a learned potential's 107 sites", "note": "Atoms in the middle between the two boundaries lie up to 0.2 Å from the crystal's sites, so the junction is strained where it meets the perfect crystals, and a longer cell may give other values. In r²SCAN, PBEsol and LAK: a crystal's potential in the slab strays from its bulk's by over 0.15 eV somewhere, so the slab may be too short.", "r²SCAN": 0.04, "PBEsol": 0.0, "LAK": 0.1}, {"member": "number 76 of a learned potential's 107 sites", "note": "Atoms in the middle between the two boundaries lie up to 0.2 Å from the crystal's sites, so the junction is strained where it meets the perfect crystals, and a longer cell may give other values. In r²SCAN, PBEsol and LAK: a crystal's potential in the slab strays from its bulk's by over 0.15 eV somewhere, so the slab may be too short.", "r²SCAN": 0.1, "PBEsol": 0.08, "LAK": 0.11}, {"member": "number 97 of a learned potential's 107 sites", "note": "In r²SCAN, PBEsol and LAK: a crystal's potential in the slab strays from its bulk's by over 0.15 eV somewhere, so the slab may be too short.", "r²SCAN": 0.16, "PBEsol": 0.12, "LAK": 0.23}], "agreement": {"margin": 0.05, "all methods": {"on_each_member's_sign": {"agree": 7, "disagree": 0, "too_close_to_tell": 1}, "on_each_pair's_order": {"agree": 23, "disagree": 0, "too_close_to_tell": 5}}, "PBEsol against r²SCAN": {"on_each_member's_sign": {"agree": 7, "disagree": 0, "too_close_to_tell": 1}, "on_each_pair's_order": {"agree": 24, "disagree": 0, "too_close_to_tell": 4}, "mean_difference": -0.0275, "mean_absolute_difference_as_percent_of_the_mean_size": 16.4, "mean_absolute_difference_in_changes_between_members_as_percent_of_their_mean_size": 13.8}, "LAK against r²SCAN": {"on_each_member's_sign": {"agree": 7, "disagree": 0, "too_close_to_tell": 1}, "on_each_pair's_order": {"agree": 24, "disagree": 0, "too_close_to_tell": 4}, "mean_difference": 0.035, "mean_absolute_difference_as_percent_of_the_mean_size": 19.7, "mean_absolute_difference_in_changes_between_members_as_percent_of_their_mean_size": 16.3}}}, {"quantity": "the segregation energy from the bulk, in eV for each guest, which favours the boundary if negative", "methods_and_checks": ["Plane-wave DFT, of one flat boundary in a small repeat, which r²SCAN relaxed from learned potentials' proposals. Clean, it has about 3.0 fΩ m² in r²SCAN. A resistance is from the Landauer transmission, and leaves out the perfect crystals' ballistic one. We found no usable measurement of what a known amount of an impurity adds to a boundary's resistance. On elemental metals' clean boundaries this method missed its lab check, as in earlier studies, since real polycrystals resisted up to several times as much. These energies haven't been compared with measurements."], "members": [{"member": "number 1 of a learned potential's 107 sites", "note": "Atoms in the middle between the two boundaries lie up to 0.2 Å from the crystal's sites, so the junction is strained where it meets the perfect crystals, and a longer cell may give other values. In r²SCAN, PBEsol and LAK: a crystal's potential in the slab strays from its bulk's by over 0.15 eV somewhere, so the slab may be too short.", "r²SCAN": -0.69, "PBEsol": -0.56, "RPBE": -0.69}, {"member": "number 2 of a learned potential's 107 sites", "note": "Atoms in the middle between the two boundaries lie up to 0.2 Å from the crystal's sites, so the junction is strained where it meets the perfect crystals, and a longer cell may give other values. In r²SCAN, PBEsol and LAK: a crystal's potential in the slab strays from its bulk's by over 0.15 eV somewhere, so the slab may be too short.", "r²SCAN": -0.7, "PBEsol": -0.53, "RPBE": -0.74}, {"member": "number 3 of a learned potential's 107 sites", "note": "Atoms in the middle between the two boundaries lie up to 0.2 Å from the crystal's sites, so the junction is strained where it meets the perfect crystals, and a longer cell may give other values. In r²SCAN, PBEsol and LAK: a crystal's potential in the slab strays from its bulk's by over 0.15 eV somewhere, so the slab may be too short.", "r²SCAN": -0.5, "PBEsol": -0.36, "RPBE": -0.56}, {"member": "number 14 of a learned potential's 107 sites", "note": "In r²SCAN, PBEsol and LAK: a crystal's potential in the slab strays from its bulk's by over 0.15 eV somewhere, so the slab may be too short.", "r²SCAN": 0.0, "PBEsol": 0.12, "RPBE": -0.07}, {"member": "number 35 of a learned potential's 107 sites", "note": "The guest moved by 0.8 Å from the potential's site, and may now be at another of this series. Atoms in the middle between the two boundaries lie up to 0.2 Å from the crystal's sites, so the junction is strained where it meets the perfect crystals, and a longer cell may give other values. The disturbed atoms spread over 10 Å, which leaves on average only 5 Å of undisturbed crystal between one boundary and the next, so thicker grains may give other values. In r²SCAN, PBEsol and LAK: a crystal's potential in the slab strays from its bulk's by over 0.15 eV somewhere, so the slab may be too short.", "r²SCAN": 0.0, "PBEsol": 0.09, "RPBE": -0.12}, {"member": "number 56 of a learned potential's 107 sites", "note": "Atoms in the middle between the two boundaries lie up to 0.2 Å from the crystal's sites, so the junction is strained where it meets the perfect crystals, and a longer cell may give other values. In r²SCAN, PBEsol and LAK: a crystal's potential in the slab strays from its bulk's by over 0.15 eV somewhere, so the slab may be too short.", "r²SCAN": 0.85, "PBEsol": 0.89, "RPBE": 0.55}, {"member": "number 76 of a learned potential's 107 sites", "note": "Atoms in the middle between the two boundaries lie up to 0.2 Å from the crystal's sites, so the junction is strained where it meets the perfect crystals, and a longer cell may give other values. In r²SCAN, PBEsol and LAK: a crystal's potential in the slab strays from its bulk's by over 0.15 eV somewhere, so the slab may be too short.", "r²SCAN": 1.31, "PBEsol": 1.25, "RPBE": 0.92}, {"member": "number 97 of a learned potential's 107 sites", "note": "In r²SCAN, PBEsol and LAK: a crystal's potential in the slab strays from its bulk's by over 0.15 eV somewhere, so the slab may be too short.", "r²SCAN": 1.48, "PBEsol": 1.5, "RPBE": 1.18}], "agreement": {"margin": 0.1, "all methods": {"on_each_member's_sign": {"agree": 6, "disagree": 0, "too_close_to_tell": 2}, "on_each_pair's_order": {"agree": 26, "disagree": 0, "too_close_to_tell": 2}}, "PBEsol against r²SCAN": {"on_each_member's_sign": {"agree": 6, "disagree": 0, "too_close_to_tell": 2}, "on_each_pair's_order": {"agree": 26, "disagree": 0, "too_close_to_tell": 2}, "mean_difference": 0.0812, "mean_absolute_difference_as_percent_of_the_mean_size": 13.9, "mean_absolute_difference_in_changes_between_members_as_percent_of_their_mean_size": 8.6}, "RPBE against r²SCAN": {"on_each_member's_sign": {"agree": 6, "disagree": 0, "too_close_to_tell": 2}, "on_each_pair's_order": {"agree": 26, "disagree": 0, "too_close_to_tell": 2}, "mean_difference": -0.16, "mean_absolute_difference_as_percent_of_the_mean_size": 23.1, "mean_absolute_difference_in_changes_between_members_as_percent_of_their_mean_size": 16.4}}}]}